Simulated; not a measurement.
{"formula": "OsTe2", "space_group": "Pa-3", "property": "relaxed structure and ground state", "method": {"name": "r²SCAN-L", "program": "VASP 6.6.1", "in_general": "The crystal is relaxed with density functional theory in VASP, a plane-wave PAW code, using r²SCAN-L, a meta-GGA functional that takes the density's Laplacian in place of the orbitals' kinetic energy, with spin. DFT starts from a learned potential's guess (PET-MAD or PET-OMat) where that lies near the starting structure, and from the starting structure too where the guess goes far. A few collinear magnetic orders are tried wherever a moment survives, and the relaxation keeps the starting symmetry unless such an order lowers it. All this is at 0 K, for perfectly ordered crystals, without zero-point energy, spin–orbit coupling, a Hubbard U or long-range dispersion forces. VASP gives the energies, forces and stresses, and our own optimiser moves the atoms and the cell, with the stress corrected for the finite cutoff. With moments it converges badly in VASP at these settings. In our tests on 16 small magnets a tenth of its runs failed, and only four crystals had a result after four or more hours on 16 CPUs. Four elements that it doesn't take here converged in it to energies that seem too low by over 0.1 eV per atom, and a compound could do the same.", "caveats": ["In our tests this functional took one or more elements, which it isn't run on, to energies that seem too low by over 0.1 eV per atom. A compound could do the same."]}, "values": {"volume_Å3_per_atom": 22.55, "density_g_per_cm3": 10.94, "formation_energy_eV_per_atom": -0.094, "band_gap_eV": 0.0, "magnetic_order": "none"}, "structure": {"cell": {"a": 6.468}, "sites": [["Os", "4a", 0, 0, 0], ["Te", "8c", 0.3728, 0.3728, 0.3728]], "relaxed_in": "r²SCAN-L", "starting_structure": "a measured one from the Crystallography Open Database", "before_relaxation": {"space_group": "Pa-3", "cell": {"a": 6.397}, "sites": [["Os", "4a", 0, 0, 0], ["Te", "8c", 0.3729, 0.3729, 0.3729]]}}, "measured": ["Measured at an unlisted temperature: a = 6.397 Å (Stingl et al., Zeitschrift für Kristallographie 202, 163, 1992; COD 8104490). The relaxed volume is 3.4% larger. In the measured cell, the relaxed fractional coordinates put every atom within 0.01 Å of its measured place."], "notes_on_the_results": {"notes": ["Relaxed OsTe₂: space group Pa-3, 12 atoms in the primitive cell, 22.55 Å³ per atom, 10.94 g/cm³", "Neighbours: Os has 6 Te at 2.68 Å [OsTe₆ octahedron, angles 85 to 95°]. Te has 3 Os at 2.68 Å and 1 Te at 2.85 Å.", "Formation energy: −0.094 eV per atom, from hcp Os (space group P6_3/mmc) and trigonal Te (space group P3_121).", "Magnetism: no moments. No lower state came from starting with parallel spins.", "Band gap (r²SCAN-L): none, as the valence and conduction bands overlap, by at least 0.04 eV. The density of states at the Fermi level, averaged over about 0.1 eV, is 0.03 per eV per atom."]}, "run_times": {"this_calculation": ["VASP, r²SCAN-L single point, 3 runs (12 atoms, light settings): from 2.5 min (5×5×5 k-mesh) to 4.5 min (5×5×5 k-mesh, spin-polarised) on 4 vCPUs (AMD EPYC), summing to 10 min.", "VASP, r²SCAN-L single point (12 atoms, 250 k-points): 2.6 min on 16 vCPUs (AMD EPYC).", "The learned potential PET-OMat, finite-difference Hessian to precondition DFT's relaxation (12 atoms): 7 s on 4 vCPUs (Intel Xeon).", "VASP, r²SCAN-L relaxation (12 atoms, 5×5×5 k-mesh, 3 steps): 2.5 min on 16 vCPUs (AMD EPYC).", "VASP, r²SCAN-L single point with band energies (12 atoms, 250 k-points, bands at 135 k-points): 6.5 min on 16 vCPUs (AMD EPYC).", "Together these used 3.8 vCPU-hours."]}}